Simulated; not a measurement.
{"formula": "Sc2O3", "space_group": "C2/m", "property": "relaxed structure and formation energy", "method": {"name": "r²SCAN", "program": "dft", "known_error": "On oxides and halides in our tests, it missed measured formation enthalpies by 0.07 eV per atom and volumes by 1% on average. Its competing phases and elements may have used one too. Put on one zero, their energies agreed within 0.13 meV per atom in nine of ten, but about one magnetic run in fifty ended in another state."}, "notes": ["A learned potential took the relaxation's first steps, and DFT finished it. No distortion of lower symmetry was looked for, except any that an order of spins or orbitals brings, so the crystal may be unstable against one.", "The hull is built from a list of measured and predicted phases of these elements, in the same method. Most of those were relaxed by a learned potential and then loosely by DFT, which in a few left the potential's cell as it was.", "In our tests the cohesive energies of 22 transition metals missed by 0.4 eV per atom on average, and a compound carries its elements' errors in proportion.", "A label such as Sc1 counts that element's sites, in the structure's order.", "The formation energy is relative to hcp Sc (ferromagnetic in r²SCAN, unlike the real metal; the moments lower that metal by about 40 meV per Sc atom) and O₂ molecules.", "The relaxed crystal is itself among the listed phases, one from the Materials Project.", "The gap in r²SCAN is typically 20 to 30% too narrow, by our tests."], "values": {"formation_energy_eV_per_atom": -3.791, "energy_above_hull_meV_per_atom": 66, "cohesive_energy_eV_per_atom": 7.11, "band_gap_eV": 4.05, "gap_is_direct": false, "least_direct_gap_eV": 4.31, "density_g_per_cm3": 4.14, "volume_Å3_per_atom": 11.07, "magnetic_order": "none", "dimensions_of_bonding": 3, "is_polar": false, "nearest_neighbours_Å": {"Sc–O": 2.04}, "neighbours": {"Sc1": "7 O at 2.07 to 2.37 Å", "Sc2": "7 O (6 at 2.09 to 2.23 and 1 at 2.57 Å)", "Sc3": "6 O (3 at 2.04, 1 at 2.08 and 2 at 2.26 Å) [ScO₆ octahedron, uneven bonds, angles 83 to 104°]", "O1": "6 Sc (4 at 2.26 and 2 at 2.57 Å)", "O2": "4 Sc (2 at 2.04, 1 at 2.10 and 1 at 2.32 Å)", "O3": "4 Sc (2 at 2.07, 1 at 2.13 and 1 at 2.37 Å)", "O4": "4 Sc (1 at 2.04 and 3 at 2.09 Å)", "O5": "5 Sc (1 at 2.08, 2 at 2.23 and 2 at 2.29 Å)"}, "shortest_distances_of_other_pairs_Å": {"Sc–Sc": 3.02}, "lowest_mixture_of_other_formulas": [{"formula": "ScO2", "space_group": "Cmcm", "share_of_atoms": 0.6, "formation_energy_eV_per_atom": -2.855, "structure_is_from": "the Materials Project"}, {"formula": "ScO", "space_group": "Fm-3m", "share_of_atoms": 0.4, "formation_energy_eV_per_atom": -3.116, "structure_is_from": "the Materials Project"}], "energy_above_that_mixture_meV_per_atom": -831}, "measured": ["Measured on Sc2O3 (Ia-3): band gap 6.0 eV (approximate).", "Measured on Sc2O3 (Ia-3): band gap 5.9 eV (single crystal).", "Measured on Sc2O3 (bixbyite, Ia-3): band gap 6.3 eV.", "Measured on Sc2O3 (Ia-3): band gap 5.7 eV.", "Measured on Sc2O3 (cubic, Ia-3): band gap 6.0 eV.", "Measured on Sc2O3 (Ia-3): cohesive energy 7.07 eV per atom (heats of formation).", "Measured on Sc2O3 (Ia-3): cohesive energy 7.03 eV per atom (with the zero-point motion left in, extrapolated to 0 K, from enthalpies of formation and atomisation).", "Measured: density 4.163 g/cm³ (monoclinic).", "Measured on Sc2O3 (Ia-3): formation enthalpy -1908.7 kJ/mol (298 K).", "Measured on Sc2O3 (C-type, Ia-3): formation enthalpy -1906 kJ/mol.", "Measured on Sc2O3 (Ia-3): formation enthalpy -455.4 kcal/mol (298 K).", "Measured on Sc2O3 (Ia-3): volume 11.80 Å³/atom (diffraction).", "Measured on Sc2O3 (Ia-3): volume 11.96 Å³/atom (diffraction).", "Measured on Sc2O3 (Ia-3): volume 11.89 Å³/atom (296 K, diffraction)."], "structure": {"cell": {"a": 13.244, "b": 3.192, "c": 7.995, "beta": 100.61}, "sites": [["Sc", "4i", 0.1358, 0, 0.4867], ["Sc", "4i", 0.1917, 0, 0.1365], ["Sc", "4i", 0.4689, 0, 0.184], ["O", "2a", 0, 0, 0], ["O", "4i", 0.033, 0, 0.6586], ["O", "4i", 0.2907, 0, 0.3785], ["O", "4i", 0.3263, 0, 0.0349], ["O", "4i", 0.3741, 0, 0.7206]], "relaxed_in": "r²SCAN", "before_relaxation": {"source": "a calculated one from the Open Quantum Materials Database", "space_group": "C2/m", "cell": {"a": 13.241, "b": 3.194, "c": 8.001, "beta": 100.58}, "sites": [["Sc", "4i", 0.1356, 0, 0.4863], ["Sc", "4i", 0.1913, 0, 0.1365], ["Sc", "4i", 0.4685, 0, 0.1842], ["O", "2a", 0, 0, 0], ["O", "4i", 0.0327, 0, 0.658], ["O", "4i", 0.291, 0, 0.3776], ["O", "4i", 0.3261, 0, 0.035], ["O", "4i", 0.3739, 0, 0.7202]]}}, "notes_on_the_results": {"notes": ["Through its 7 O, Sc1 shares a face with 1 Sc, edges with 7 Sc, and corners with 6 Sc. Through its 7 O, Sc2 shares a face with 1 Sc, edges with 8 Sc, and corners with 6 Sc. Through its 6 O, Sc3 shares edges with 9 Sc, and corners with 5 Sc (Sc–O–Sc 119 to 180°).", "The crystal lies 66 meV per atom above another structure of this formula, a measured one (COD 4501808) in space group Ia-3. That structure has a formation energy of −3.857 eV per atom and 11.9 Å³ per atom, and is listed with 40 atoms in its primitive cell. On its own mesh of k-points, that structure's gap is 4.4 eV in r²SCAN.", "No moments survive from a start with parallel spins.", "The band gap is indirect, from Γ to the zone-boundary point k = (1, 0, 0). The least direct gap lies at the zone-boundary point k = (1, 0, −0.5). Here k is in the reciprocal axes of the conventional cell."]}, "run_times": {"relaxation_and_ground_state": ["r²SCAN single point (15 atoms, 60 k-points, spin-polarised): 13 s on 4 vCPUs (AMD EPYC).", "r²SCAN single point (15 atoms, 240 k-points): 6 s on 16 vCPUs (AMD EPYC).", "r²SCAN relaxation (15 atoms, 60 k-points, 5 steps): 8 s on 16 vCPUs (AMD EPYC).", "r²SCAN single point with band energies (15 atoms, 60 k-points, bands at 146 k-points): 8 s on 16 vCPUs (AMD EPYC).", "r²SCAN single point with band energies, 2 runs (15 atoms, 60 k-points): 7 s (bands at 22 k-points) and 11 s (bands at 56 k-points) on 4 vCPUs (AMD EPYC).", "Together these used 7.9 vCPU-minutes."]}}